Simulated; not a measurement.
{"formula": "ZnSiAs2", "space_group": "R3m", "property": "relaxed structure and formation energy", "method": {"name": "r²SCAN", "program": "dft", "known_error": "On compounds other than oxides and halides in our tests, it missed measured formation enthalpies by 0.06 eV per atom and volumes by 1.6% on average. Its competing phases and elements may have used any of our builds. Put on one zero, their energies agreed within 0.13 meV per atom in nine of ten, but about one magnetic run in fifty ended in another state."}, "notes": ["A learned potential took the relaxation's first steps, and DFT finished it. No distortion of lower symmetry was looked for, except any that an order of spins or orbitals brings, so the crystal may be unstable against one.", "The hull is built from a list of measured and predicted phases of these elements, in the same method. Most of those were relaxed by a learned potential and then loosely by DFT, which in a few left the potential's cell as it was.", "The states at the Fermi level are averaged over about 0.1 eV.", "A label such as As1 counts that element's sites, in the structure's order.", "The formation energy is relative to hcp Zn, diamond Si and black As (not its usual form).", "The relaxed crystal is itself among the listed phases, one from the Materials Project."], "structure": {"cell": {"a": 3.956, "c": 19.28}, "sites": [["Zn", "3a", 0, 0, 0], ["Si", "3a", 0, 0, 0.4842], ["As", "3a", 0, 0, 0.3658], ["As", "3a", 0, 0, 0.8685]], "relaxed_in": "r²SCAN", "before_relaxation": {"source": "a calculated one from the Materials Project", "space_group": "R3m", "cell": {"a": 4.01, "c": 19.481}, "sites": [["Zn", "3a", 0, 0, 0], ["Si", "3a", 0, 0, 0.485], ["As", "3a", 0, 0, 0.3662], ["As", "3a", 0, 0, 0.8685]]}}, "values": {"formation_energy_eV_per_atom": -0.169, "energy_above_hull_meV_per_atom": 110, "cohesive_energy_eV_per_atom": 3.14, "band_gap_eV": 0.0, "states_at_fermi_level_per_eV_per_atom": 0.09, "unenhanced_sommerfeld_coefficient_mJ_per_K2_per_mol_of_atoms": 0.22, "density_g_per_cm3": 4.64, "volume_Å3_per_atom": 21.78, "magnetic_order": "none", "dimensions_of_bonding": 3, "is_polar": true, "nearest_neighbours_Å": {"Si–As": 2.28, "Zn–As": 2.37}, "neighbours": {"Zn": "4 As (3 at 2.37 and 1 at 2.53 Å) [ZnAs₄ tetrahedron, angles 105 to 113°]", "Si": "4 As (1 at 2.28 and 3 at 2.49 Å) [SiAs₄ tetrahedron, angles 105 to 113°]", "As1": "1 Si at 2.28 Å and 3 Zn at 2.37 Å", "As2": "3 Si at 2.49 Å and 1 Zn at 2.53 Å"}, "shortest_distances_of_other_pairs_Å": {"Zn–Si": 3.7, "Zn–Zn": 3.96, "Si–Si": 3.96}, "lowest_mixture_of_other_formulas": [{"formula": "SiAs", "space_group": "Cmc2_1", "share_of_atoms": 0.5, "formation_energy_eV_per_atom": -0.124, "structure_is_by_analogy": true}, {"formula": "Zn3As2", "space_group": "I4_1/acd", "share_of_atoms": 0.312, "formation_energy_eV_per_atom": -0.221, "structure_is_from": "the Materials Project"}, {"formula": "ZnAs2", "space_group": "P2_1/c", "share_of_atoms": 0.188, "formation_energy_eV_per_atom": -0.223, "structure_is_from": "the Materials Project"}], "energy_above_that_mixture_meV_per_atom": 4}, "measured": ["Measured on ZnSiAs2 (chalcopyrite, I-42d): band gap 1.7 eV (298 K).", "Measured on ZnSiAs2 (I-42d): band gap 1.74 eV.", "Measured on ZnSiAs2 (chalcopyrite, I-42d): band gap 1.7 eV (300 K, direct).", "Measured on ZnSiAs2 (chalcopyrite, I-42d): density 4.7 g/cm³.", "Measured on ZnSiAs2 (I-42d): formation enthalpy -92.9 kJ/mol, or -0.241 eV/atom."], "notes_on_the_results": {"notes": ["Through its 4 As, Zn shares corners with 6 Zn (Zn–As–Zn 113°) and 6 Si. Through its 4 As, Si shares corners with 6 Zn and 6 Si (Si–As–Si 105°).", "The crystal lies 110 meV per atom above another structure of this formula, one from the Materials Project in space group I-42d. That structure has a formation energy of −0.279 eV per atom and 21.5 Å³ per atom, and is listed with 8 atoms in its primitive cell. On its own mesh of k-points, that structure's gap is 1.4 eV in r²SCAN. The Materials Project or the COD lists a sample in that space group.", "No moments survive from a start with parallel spins.", "It has no gap, as the valence and conduction bands overlap, by at least 0.21 eV."]}, "run_times": {"relaxation_and_ground_state": ["The learned potential PET-MAD, first guess at the structure, which DFT may not use (4 atoms): 13 s on 4 vCPUs (AMD EPYC).", "r²SCAN single point, 3 runs (4 atoms): from 8 s (392 k-points, light settings) to 11 s (108 k-points, spin-polarised) on 4 vCPUs (AMD EPYC), summing to 28 s.", "r²SCAN relaxation (4 atoms, 500 k-points, 7 steps): 18 s on 4 vCPUs (AMD EPYC).", "r²SCAN relaxation (4 atoms, 2,916 k-points, 7 steps): 23 s on 16 vCPUs (AMD EPYC).", "r²SCAN single point with band energies, 3 runs (4 atoms, 500 k-points): from 9 s (bands at 15 k-points) to 16 s (bands at 266 k-points) on 4 vCPUs (AMD EPYC), summing to 34 s.", "r²SCAN single point with band energies (4 atoms, 500 k-points, bands at 836 k-points): 13 s on 16 vCPUs (AMD EPYC).", "Together these used 16 vCPU-minutes."]}}